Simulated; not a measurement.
{"formula": "Ru2Si3", "space_group": "Pbcn", "property": "relaxed structure and ground state", "method": {"name": "PBE+D3", "program": "dft", "in_general": "The crystal is relaxed with density functional theory in a plane-wave PAW code, using PBE+D3, with spin. That is PBE, a GGA functional, with the D3(BJ) correction for dispersion forces. DFT starts from a learned potential's guess (PET-MAD or PET-OMat) where that lies near the starting structure, and from the starting structure too where the guess goes far. A few collinear magnetic orders are tried wherever a moment survives, and the relaxation keeps the starting symmetry unless such an order lowers it. All this is at 0 K, for perfectly ordered crystals, without zero-point energy, spin–orbit coupling or a Hubbard U."}, "structure": {"cell": {"a": 11.003, "b": 8.934, "c": 5.511}, "sites": [["Ru", "4c", 0, 0.0412, 0.25], ["Ru", "4c", 0, 0.5749, 0.25], ["Ru", "8d", 0.2462, 0.1872, 0.2357], ["Si", "8d", 0.0732, 0.2069, 0.9435], ["Si", "8d", 0.1297, 0.3917, 0.3928], ["Si", "8d", 0.1811, 0.0626, 0.5875]], "relaxed_in": "PBE+D3", "starting_structure": "a calculated one from the Materials Project", "before_relaxation": {"space_group": "Pbcn", "cell": {"a": 11.091, "b": 8.951, "c": 5.543}, "sites": [["Ru", "4c", 0, 0.0399, 0.25], ["Ru", "4c", 0, 0.5762, 0.25], ["Ru", "8d", 0.2456, 0.1878, 0.2369], ["Si", "8d", 0.0741, 0.2056, 0.9418], ["Si", "8d", 0.1321, 0.3962, 0.3963], ["Si", "8d", 0.1797, 0.0628, 0.5868]]}}, "values": {"volume_Å3_per_atom": 13.54, "density_g_per_cm3": 7.02, "formation_energy_eV_per_atom": -0.697, "band_gap_eV": 0.57, "least_direct_gap_eV": 0.57, "magnetic_order": "none"}, "notes_on_the_results": {"notes": ["Relaxed Ru₂Si₃: space group Pbcn, 40 atoms in the primitive cell, 13.54 Å³ per atom, 7.02 g/cm³", "Neighbours: Ru1 has 8 Si at 2.37 to 2.73 Å and 4 Ru (2 at 2.85 and 2 at 3.01 Å). Ru2 has 6 Si (2 at 2.31, 2 at 2.36 and 2 at 2.45 Å) and 4 Ru (2 at 2.97 and 2 at 3.06 Å). Ru3 has 7 Si at 2.35 to 2.51 Å and 4 Ru (1 at 2.97, 2 at 2.98 and 1 at 3.01 Å). Si1 has 5 Ru at 2.36 to 2.59 Å and 3 Si (1 at 2.63, 1 at 2.67 and 1 at 2.80 Å). Si2 has 4 Ru at 2.31 to 2.45 Å and 2 Si at 2.71 and 2.80 Å. Si3 has 5 Ru at 2.35 to 2.73 Å and 4 Si (1 at 2.63, 1 at 2.71 and 2 at 2.80 Å).", "Formation energy: −0.697 eV per atom, from hcp Ru (space group P6_3/mmc) and Si (space group Fd-3m).", "Magnetism: no moments survive from a start with parallel spins.", "Band gap (PBE+D3): 0.57 eV, direct, at Γ."]}, "run_times": {"this_calculation": ["The learned potential PET-MAD, first guess at the structure, which DFT may not use (40 atoms): 13 s on 4 vCPUs (AMD EPYC).", "PBE+D3 single point (40 atoms, 16 k-points, spin-polarised): 2.0 min on 4 vCPUs (Intel Xeon).", "PBE+D3 single point, 2 runs (40 atoms): 14 s (96 k-points) and 14 s (90 k-points) on 16 vCPUs.", "PBE+D3 relaxation (40 atoms, 32 k-points, 6 steps): 18 s on 16 vCPUs (AMD EPYC).", "PBE+D3 single point with band energies (40 atoms, 54 k-points, bands at 68 k-points): 42 s on 16 vCPUs (Intel Xeon).", "PBE+D3 single point with band energies (40 atoms, 54 k-points, bands at 4 k-points): 71 s on 4 vCPUs (Intel Xeon).", "s-dftd3, D3 dispersion energies at several volumes (40 atoms): 2 s on 4 vCPUs (AMD EPYC).", "Together these used 37 vCPU-minutes."]}}